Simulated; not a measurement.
{"formula": "BiCu2GaSe4", "space_group": "I-42m", "property": "electronic permittivity and Born charges", "method": {"name": "HSE06 perturbation theory, with the ions held, on the structure from r²SCAN+rVV10", "program": "dft", "known_error": "In our tests of HSE06 on 19 crystals without moments, the electronic permittivity was typically 2% from the measured one, and at worst 35% too low."}, "notes": ["The indices and the reflectance, at normal incidence, hold well below the gap and above the vibrations, and the polarisability is by Clausius and Mossotti's relation. A single permittivity is a mean over directions, and the single index and the reflectance follow from the mean electronic permittivity. The principal indices are listed lowest first, and the birefringence is their spread.", "Tensors have x along a and y in the plane of a and b, and a Born tensor is that of the atom at its site's listed position, with a row for each direction of the field.", "The structure's stability wasn't tested in HSE06.", "The remaining notes are on the crystal's structure and ground state.", "The ground state's two gaps alone don't show whether spin–orbit coupling has inverted the bands.", "r²SCAN+rVV10 puts Cu's and Ag's filled d levels too high, so such a compound's gap is typically 0.6 to 1.1 eV too narrow, and can close.", "With spin–orbit coupling a gap in r²SCAN+rVV10 is usually too narrow, unless the bands are inverted, so it needn't be nearer the real one than the gap without."], "caution": "Some of these results are doubtful; see the notes after them.", "values": {"electronic_permittivity": 9.19, "refractive_index": 3.03, "principal_refractive_indices": [2.885, 3.102, 3.102], "birefringence": 0.217, "reflectance_below_the_gap": 0.254, "electronic_polarisability_Å3_per_formula_unit": 33.9, "electronic_permittivity_tensor": [[9.62, 0, 0], [0, 9.62, 0], [0, 0, 8.32]], "born_charges_e": [{"site": "Bi", "mean": 3.02, "tensor": [[3.28, 0, 0], [0, 3.28, 0], [0, 0, 2.49]]}, {"site": "Cu", "mean": 0.89, "tensor": [[0.91, -0.03, 0], [0.03, 0.91, 0], [0, 0, 0.86]]}, {"site": "Ga", "mean": 2.68, "tensor": [[3.04, 0, 0], [0, 3.04, 0], [0, 0, 1.95]]}, {"site": "Se", "mean": -1.87, "tensor": [[-2.03, -1.23, -0.42], [-1.23, -2.03, -0.42], [-0.31, -0.31, -1.54]]}]}, "structure": {"cell": {"a": 5.908, "c": 11.109}, "sites": [["Bi", "2a", 0, 0, 0], ["Cu", "4d", 0, 0.5, 0.25], ["Ga", "2b", 0, 0, 0.5], ["Se", "8i", 0.2191, 0.2191, 0.3574]], "relaxed_in": "r²SCAN+rVV10", "starting_structure": "a calculated one from the Alexandria database"}, "ground_state": {"method": "r²SCAN+rVV10", "program": "dft", "energy_above_hull_meV_per_atom": 89, "magnetic_order": "none"}, "notes_on_the_results": {"notes": ["Where the gap without exact exchange is narrow or closed, as it is here, HSE06's electronic permittivity can be far off. In our test on PbS, as HSE06 relaxed it, it was 24% too low.", "Spin–orbit coupling more than halves the gap in r²SCAN+rVV10, so these values, which leave it out, may be far off."]}, "run_times": {"this_property": ["HSE06 single point (8 atoms, 75 k-points): 50 s on 16 vCPUs (Intel Xeon).", "HSE06 DFPT permittivity and Born charges with their ground state (8 atoms, 75 k-points, further k-points of its own for the field's response): 92 s on 32 vCPUs (Intel Xeon).", "Together these used 62 vCPU-minutes."]}}